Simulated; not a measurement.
{"formula": "LiTlMnCl6", "space_group": "P312", "property": "relaxed structure and formation energy", "method": {"name": "r²SCAN+U+rVV10 (U = 1.7 eV on Mn)", "program": "our DFT code", "known_error": "On oxides and halides with a U in our tests, it missed measured formation enthalpies by 0.03 eV per atom and volumes by 2% on average. Its competing phases and elements may have used any of our builds. Put on one zero, their energies agreed within 0.13 meV per atom in nine of ten, but about one magnetic run in fifty ended in another state."}, "notes": ["A learned potential took the relaxation's first steps, and DFT finished it. No distortion of lower symmetry was looked for, except any that an order of spins or orbitals brings, so the crystal may be unstable against one.", "The values with spin–orbit coupling rest on a further run, with no atom moved and the spins started along c. All the others leave it out. In our tests on six compounds, our DFT code and VASP differed by 0.01 eV per atom on average in the coupling's effect on the formation energy.", "The hull is built from a list of measured and predicted phases of these elements, in the same method. Most of those were relaxed by a learned potential and then loosely by DFT, which in a few left the potential's cell as it was.", "The energies of the metals with a U, and of O₂, F₂ and Cl₂, each have a shift that is fitted to measured formation enthalpies.", "The formation energy is relative to bcc Li, hcp Tl, Mn's fitted energy and Cl₂'s fitted energy.", "Our list of phases has no other structure of this formula, so none was compared.", "Its gap is called direct or indirect in the zone of the magnetic cell, which is twice as large as the crystal's primitive cell and folds its bands.", "In our tests on five chlorides and bromides, the gap in r²SCAN with a U was up to 1.5 eV too narrow.", "r²SCAN+U+rVV10 can choose the wrong magnetic order, or give one to a crystal that really has none."], "values": {"formation_energy_eV_per_atom": -1.359, "energy_above_hull_meV_per_atom": 25, "band_gap_eV": 1.23, "gap_is_direct": true, "least_direct_gap_eV": 1.23, "density_g_per_cm3": 3.97, "volume_Å3_per_atom": 22.26, "magnetic_order": "antiferromagnetic", "kind_of_order_is_decided_in_this_method": true, "net_moment_μB_per_formula_unit": 0.0, "formation_energy_with_spin_orbit_eV_per_atom": -1.348, "band_gap_with_spin_orbit_eV": 1.24, "dimensions_of_bonding": 3, "is_polar": false, "nearest_neighbours_Å": {"Li–Cl": 2.52, "Mn–Cl": 2.52, "Tl–Cl": 2.62}, "neighbours": {"Li": "6 Cl at 2.52 Å [LiCl₆ octahedron]", "Tl": "6 Cl at 2.62 Å [TlCl₆ octahedron]", "Mn": "6 Cl at 2.52 Å [MnCl₆ octahedron]", "Cl": "1 Li at 2.52 Å, 1 Mn at 2.52 Å and 1 Tl at 2.62 Å"}, "shortest_distances_of_other_pairs_Å": {"Li–Mn": 3.66}, "lowest_mixture_of_other_formulas": [{"formula": "TlCl3", "space_group": "C2/m", "share_of_atoms": 0.444, "formation_energy_eV_per_atom": -0.855, "structure_is_from": "the Materials Project"}, {"formula": "Li2MnCl4", "space_group": "Imma", "share_of_atoms": 0.389, "formation_energy_eV_per_atom": -1.883, "structure_is_from": "the Materials Project"}, {"formula": "MnCl2", "space_group": "R-3m", "share_of_atoms": 0.167, "formation_energy_eV_per_atom": -1.635, "structure_is_from": "the Materials Project"}], "energy_above_that_mixture_meV_per_atom": 25}, "structure": {"cell": {"a": 6.332, "c": 5.768}, "sites": [["Li", "1a", 0, 0, 0], ["Tl", "1d", "1/3", "2/3", 0.5], ["Mn", "1e", "2/3", "1/3", 0], ["Cl", "6l", 0.3332, 0.0104, 0.7535]], "relaxed_in": "r²SCAN+U+rVV10 (U = 1.7 eV on Mn)", "before_relaxation": {"source": "a calculated one from the Alexandria database", "space_group": "P312", "cell": {"a": 6.412, "c": 6.898}, "sites": [["Li", "1a", 0, 0, 0], ["Tl", "1d", "1/3", "2/3", 0.5], ["Mn", "1e", "2/3", "1/3", 0], ["Cl", "6l", 0.3646, 0.0531, 0.8073]]}}, "notes_on_the_results": {"notes": ["Through its 6 Cl, Li shares edges with 3 Mn, and corners with 6 Tl. Through its 6 Cl, Tl shares corners with 6 Li and 6 Mn. Through its 6 Cl, Mn shares edges with 3 Li, and corners with 6 Tl.", "Occupations of the d shells' natural orbitals, out of 1 for each spin, with U = 1.7 eV on Mn: Mn, majority 1.00 × 3, 0.98 × 2 and minority 0.10 × 2, 0.03 × 3."]}, "run_times": {"relaxation_and_ground_state": ["The learned potential PET-OMat, first guess at the structure, which DFT may not use (9 atoms): 8 s on 4 vCPUs (Intel Xeon).", "Our DFT code, r²SCAN+U+rVV10 single point, 12 runs (9 atoms, spin-polarised): from 11 s (4×4×4 k-mesh) to 41 s (192 k-points) on 4 vCPUs (Intel Xeon), summing to 5.3 min.", "Our DFT code, r²SCAN+U+rVV10 single point, 11 runs (18 atoms, spin-polarised): from 4 s (75 k-points, light settings) to 44 s (96 k-points, light settings) on 16 vCPUs, summing to 2.7 min.", "Our DFT code, r²SCAN+U+rVV10 relaxation, 6 runs (spin-polarised): from 8 s (18 atoms, 45 k-points, 2 steps) to 1.7 min (18 atoms, 36 k-points, 13 steps) on 16 vCPUs, summing to 4.2 min.", "Our DFT code, r²SCAN+U+rVV10 single point with band energies, 3 runs (18 atoms, spin-polarised): from 16 s (96 k-points, bands at 38 k-points) to 27 s (96 k-points, bands at 3 k-points) on 16 vCPUs, summing to 59 s.", "Our DFT code, r²SCAN+U+rVV10+SOC single point with band energies (18 atoms, 32 k-points, bands at 9 k-points): 63 s on 16 vCPUs (Intel Xeon).", "Together these used 2.7 vCPU-hours."]}}